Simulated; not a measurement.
{"material": "amorphous Ga₁₉Se₈₁", "nominal_atomic_percent": {"Ga": 19.0, "Se": 81.0}, "how_its_cells_were_made": "A learned potential (a NEP) cooled 6 melts of about 100 atoms (starting temperature 1200 K) at 0.7 K/ps, under 0.3 GPa, and another, PET-MAD, annealed them. VASP, in r²SCAN+rVV10 without spin, then relaxed each glass's atoms and volume at 0 K. The melts were cooled under a load, which was chosen to bring six trial glasses near their measured densities. So fast a quench leaves more disorder than a real glass has, and the composition may really crystallise or unmix.", "cell": "Number 3 of 6. One cell's values scatter about the glass's.", "atoms_in_the_cell": {"Ga": 20, "Se": 83}, "structure": {"method": "A learned potential's quench, last relaxed in r²SCAN+rVV10 by our DFT code.", "cubic_cell_side_angstrom": 14.353, "positions_angstrom": {"Ga": [[6.58, 12.8, 4.67], [7.16, 4.52, 5.44], [7.44, 5.43, 0.41], [3.19, 5.89, 5.72], [7.74, 0.44, 9.42], [5.12, 1.73, 11.69], [3.67, 14.17, 13.69], [7.02, 13.06, 12.53], [6.24, 2.94, 8.48], [5.46, 0.86, 1.95], [3.71, 11.92, 2.56], [9.67, 11.17, 4.25], [10.48, 13.08, 10.04], [5.68, 6.87, 3.11], [12.24, 10.11, 2.98], [12.64, 1.2, 10.98], [3.89, 1.69, 5.0], [9.68, 7.51, 4.57], [10.32, 13.5, 13.91], [9.51, 0.4, 2.69]], "Se": [[13.05, 3.33, 2.91], [3.21, 10.55, 13.64], [7.68, 12.59, 6.76], [7.23, 6.94, 4.98], [8.09, 12.6, 10.4], [5.18, 9.99, 10.5], [0.9, 10.24, 4.67], [3.07, 12.81, 6.17], [4.84, 13.61, 11.6], [6.04, 0.79, 4.36], [10.78, 2.49, 10.21], [12.66, 10.93, 0.72], [0.52, 5.57, 8.0], [12.57, 2.71, 6.95], [3.16, 2.68, 10.65], [0.11, 2.23, 8.25], [3.42, 7.33, 3.84], [8.34, 0.57, 13.42], [11.3, 11.39, 8.6], [11.42, 6.17, 7.22], [7.38, 11.07, 13.79], [1.07, 5.78, 11.6], [13.96, 0.17, 9.23], [11.88, 11.99, 4.45], [9.73, 11.13, 13.97], [11.12, 5.69, 4.04], [0.35, 3.57, 1.32], [1.5, 11.67, 12.5], [5.08, 10.99, 4.26], [5.98, 0.62, 7.89], [13.8, 8.56, 3.93], [1.35, 7.92, 12.37], [10.2, 8.17, 6.84], [1.49, 5.33, 2.49], [6.35, 9.32, 8.56], [6.01, 8.66, 1.53], [14.05, 1.34, 3.89], [8.28, 12.65, 2.88], [4.87, 6.79, 12.41], [7.21, 2.46, 10.77], [12.43, 8.84, 14.0], [3.92, 3.7, 8.67], [5.12, 13.05, 0.95], [2.11, 13.62, 3.26], [12.53, 0.82, 5.53], [8.06, 4.17, 7.59], [11.57, 9.9, 10.41], [9.64, 5.69, 11.9], [9.43, 9.09, 10.88], [12.06, 5.72, 11.93], [2.5, 4.55, 13.25], [2.96, 1.42, 2.71], [3.73, 6.91, 7.87], [7.79, 7.81, 0.29], [3.16, 11.95, 8.34], [4.72, 8.85, 6.98], [9.91, 9.18, 2.82], [2.46, 0.72, 6.66], [11.43, 0.16, 1.34], [9.7, 1.9, 4.55], [14.07, 2.5, 12.35], [8.32, 10.42, 6.05], [9.33, 6.91, 9.95], [6.5, 5.13, 12.47], [13.44, 7.34, 7.67], [2.89, 6.01, 0.64], [11.05, 5.94, 1.65], [1.25, 10.44, 8.36], [8.22, 3.48, 3.5], [1.35, 13.79, 13.55], [14.23, 11.14, 6.64], [6.35, 8.61, 12.03], [12.46, 3.89, 13.35], [7.81, 1.65, 1.26], [10.08, 0.8, 8.68], [9.64, 4.36, 0.61], [4.73, 3.94, 5.6], [0.12, 7.8, 0.05], [5.86, 4.73, 2.04], [4.49, 2.08, 14.05], [11.86, 13.43, 11.97], [1.07, 4.79, 5.84], [2.5, 10.14, 1.49]]}}, "density": {"method": "The volume that VASP's r²SCAN+rVV10 gave after the learned potential's quench.", "known_error": "It was about 4% under the measured density in 32 chalcogenide glasses and films.", "g_per_cm3": 4.46}, "thermal_conductivity": {"method": "Calculated by the harmonic theory of Allen and Feldman, in r²SCAN+rVV10 without spin, by our plane-wave PAW DFT code. That relaxed the cell's atoms again at its volume, to 0.003 eV/Å, and found its force constants by perturbation theory, at 420 eV and Γ. They were interpolated to 4×4×4 wavevectors. The long-ranged forces of the Born charges are left out in this cell, where the filled and empty levels at that k-point, which may be a defect's, lie within 0.5 eV, and the levels there are smeared by 0.05 eV. A mode's diffusivity sums its couplings to the others by the heat flux, and we gave that sum's delta function a Gaussian's standard deviation of 0.35 meV, which is four spacings of the lower half of the modes. The modes have Bose–Einstein statistics, and the structure is frozen at every temperature. Anharmonicity, the long free paths of sound waves, any electrons' heat and a film's interfaces are left out.", "known_error": "It usually reads low, and it failed its check on changes. For about 35 chalcogenide glasses and films at room temperature, it gave a median of about 0.75 of the measured value, and 0.6 to 1.15 for eight in ten. Most bulk selenides read about 0.7, as did Ge₂Sb₂Te₅, the best-measured film, while one laboratory's films and two Te-rich glasses mostly read high. It followed the changes among bulk Ge–Ga–Se glasses, but among like tellurides it did worse than assuming none. Other temperatures are unchecked, and many such glasses soften or crystallise below 600 K.", "at_300_k_w_per_m_k": 0.149, "along_x_y_and_z_at_300_k_w_per_m_k": [0.141, 0.15, 0.156], "by_temperature_w_per_m_k": {"100 K": 0.135, "150 K": 0.143, "200 K": 0.146, "250 K": 0.148, "300 K": 0.149, "400 K": 0.15, "500 K": 0.151, "600 K": 0.151}}, "run_times": ["r²SCAN+rVV10 relaxation, perturbation theory and Allen–Feldman sums in our DFT code (103 atoms): 4,662 s on 16 vCPUs (AMD EPYC)."]}